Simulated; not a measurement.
{"formula": "C17H21BrO", "space_group": "P2_1", "property": "orbital make-up of the electronic states", "method": {"name": "r²SCAN+rVV10, with Löwdin's projections of the states", "program": "our DFT code", "known_error": "In our tests on 61 crystals, our DFT code and VASP agreed within 0.05 eV on a centre and 1 point on a share nine times in ten, but another choice of orbitals often changes a share by 10 to 60% of itself, and typically moves a centre by 0.1 eV, or by 0.3 for an early metal's d and 0.7 for a metal's p."}, "notes": ["Our DFT code projects the states on free atoms' orbitals, made orthogonal by Löwdin's method, and our own script averages over energy, so counts and shares are approximate.", "A shell's centre is the mean energy of the middle 80% of its filled states, over all its element's atoms, and its marks are the means around their 10% and 90% points. Its count includes its share of the bonds, so a formally empty shell has one too.", "What a shell has below the lowest energy that is counted, as in the 2s bands of N, O and F, is left out, so its count can be short.", "Energies are from the valence-band top, and states are counted down to −12 eV. A shell may have gaps between its marks, so its centre is a mean and needn't be a level. Weight in a distant band can pull a mark far out, and the centre too.", "The shares of the highest filled and the lowest empty state are means over any states that are degenerate with them. Those within 0.3 eV can differ, since a flatter band nearby can outweigh that state.", "The rest of the states lies in shells that aren't named, such as most elements' outer s, or in no orbital, as between the atoms.", "These states are calculated without spin–orbit coupling, which would split Br 4p.", "The remaining notes are on the crystal's structure and ground state.", "In a crystal of molecules, the gap in r²SCAN+rVV10 was typically 35 to 45% narrower than by G₀W₀ in our tests."], "values": {"filled_shells": {"C 2p": {"electrons_per_atom": 2.9, "centre_eV": -4.79, "lower_mark_eV": -8.9, "upper_mark_eV": -1.5}, "H 1s": {"electrons_per_atom": 0.7, "centre_eV": -5.13, "lower_mark_eV": -9.6, "upper_mark_eV": -2.3}, "O 2p": {"electrons_per_atom": 4.5, "centre_eV": -3.84, "lower_mark_eV": -8.7, "upper_mark_eV": -0.8}, "Br 4p": {"electrons_per_atom": 5.0, "centre_eV": -2.58, "lower_mark_eV": -5.7, "upper_mark_eV": -1.1}}, "shares_within_0.3_eV_of_the_valence_band_top_percent": {"C 2p": 79, "H 1s": 15, "O 2p": 3, "Br 4p": 2, "the rest": 2}, "shares_within_0.3_eV_of_the_conduction_band_bottom_percent": {"C 2p": 86, "H 1s": 3, "Br 4p": 2, "the rest": 9}, "shares_of_the_highest_filled_state_percent": {"C 2p": 82, "H 1s": 14, "Br 4p": 2, "the rest": 1}, "shares_of_the_lowest_empty_state_percent": {"C 2p": 84, "H 1s": 3, "Br 4p": 2, "the rest": 10}}, "structure": {"cell": {"a": 4.548, "b": 9.705, "c": 16.263, "beta": 91.14}, "sites": [["C", "2a", 0.0061, 0, 0.3349], ["C", "2a", 0.0312, 0.7634, 0.1461], ["C", "2a", 0.0444, 0.8714, 0.2854], ["C", "2a", 0.0521, 0.3536, 0.9955], ["C", "2a", 0.0874, 0.3784, 0.8], ["C", "2a", 0.0803, 0.5053, 0.3078], ["C", "2a", 0.1216, 0.2555, 0.9364], ["C", "2a", 0.1202, 0.3622, 0.4357], ["C", "2a", 0.185, 0.7572, 0.3109], ["C", "2a", 0.1888, 0.6284, 0.259], ["C", "2a", 0.186, 0.3534, 0.073], ["C", "2a", 0.2409, 0.6159, 0.4401], ["C", "2a", 0.2466, 0.4839, 0.3891], ["C", "2a", 0.3312, 0.1555, 0.9557], ["C", "2a", 0.3499, 0.7399, 0.3911], ["C", "2a", 0.3912, 0.2513, 0.0907], ["C", "2a", 0.4671, 0.1527, 0.0332], ["H", "2a", 0.0347, 0.4785, 0.8274], ["H", "2a", 0.0145, 0.6348, 0.4595], ["H", "2a", 0.1137, 0.8785, 0.5529], ["H", "2a", 0.1134, 0.931, 0.0186], ["H", "2a", 0.0932, 0.4129, 0.2696], ["H", "2a", 0.1104, 0.0874, 0.3043], ["H", "2a", 0.1526, 0.0231, 0.6801], ["H", "2a", 0.094, 0.9929, 0.3975], ["H", "2a", 0.1275, 0.4304, 0.1181], ["H", "2a", 0.2285, 0.5253, 0.6617], ["H", "2a", 0.14, 0.2666, 0.4007], ["H", "2a", 0.2313, 0.3479, 0.4952], ["H", "2a", 0.2663, 0.7833, 0.1361], ["H", "2a", 0.3286, 0.3732, 0.7983], ["H", "2a", 0.3399, 0.8335, 0.428], ["H", "2a", 0.3746, 0.6033, 0.4965], ["H", "2a", 0.387, 0.078, 0.9105], ["H", "2a", 0.417, 0.6089, 0.2395], ["H", "2a", 0.3703, 0.5745, 0.9519], ["H", "2a", 0.4766, 0.4606, 0.3754], ["H", "2a", 0.4167, 0.2238, 0.6226], ["O", "2a", 0.0024, 0.6356, 0.1876], ["Br", "2a", 0.4262, 0.7466, 0.8028]], "relaxed_in": "r²SCAN+rVV10", "starting_structure": "a measured one from the Crystallography Open Database"}, "ground_state": {"method": "r²SCAN+rVV10", "program": "our DFT code", "energy_above_hull_meV_per_atom": 135, "magnetic_order": "none"}, "notes_on_the_results": {"notes": ["The remaining notes are on the crystal's structure and ground state.", "Its volume ends 8% smaller than in the measured structure from which it began. The calculation leaves out thermal and zero-point expansion."]}, "run_times": {"this_property": ["Our DFT code, r²SCAN+rVV10 single point with density of states (80 atoms, 54 k-points, 288-point k-mesh for the density of states): 7.7 min on 16 vCPUs (Intel Xeon)."]}}